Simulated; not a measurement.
{"formula": "PtAuGa", "space_group": "Imm2", "property": "optical response and colour of a metal", "method": {"name": "r²SCAN", "program": "dft", "known_error": "In our tests on 21 metals, its reflectance near 633 nm missed the measured one by 4 percentage points in the median, but by 19 to 28 in copper, TiN and AuAl₂, and in an earlier test by 38 in VN."}, "notes": ["The spectrum is that of independent particles, without local fields or spin–orbit coupling. The free electrons' damping isn't calculated, but taken as 0.1 eV. The transitions between bands are smeared by 0.1 eV, and their lifetimes, which would smooth peaks and dips, are left out.", "A reflectance is a flat surface's at normal incidence, and the colour is that of its mirror reflection in daylight. They and ε are means over polarisations. The film is free-standing and has that mean ε, and the sunlight is AM1.5G. The sphere is far smaller than the wavelength, and a value for a range is a mean over photon energy.", "r²SCAN puts the filled d bands of Au too high, so any transitions from them begin too low, in a true metal by some tenths of an eV.", "The lowest plasmon is taken as the first energy at which ε₁ rises through zero with an ε₂ under 2, or under 5 if that zero is sharp."], "structure": {"cell": {"a": 4.001, "b": 12.638, "c": 6.145}, "sites": [["Pt", "2a", 0, 0, 0], ["Pt", "4d", 0, 0.3355, 0.461], ["Au", "2b", 0, 0.5, 0.8245], ["Au", "4d", 0, 0.1295, 0.5996], ["Ga", "2b", 0, 0.5, 0.2339], ["Ga", "4d", 0, 0.1887, 0.1912]], "relaxed_in": "r²SCAN", "starting_structure": "a calculated one from the Alexandria database"}, "values": {"unscreened_plasma_energy_of_free_electrons_eV": 4.98, "least_unscreened_plasma_energy_over_polarisations_eV": 4.2, "polarisation_of_plasmon_and_onset": "along c", "lowest_plasmon_eV": null, "interband_onset_eV": null, "reflectance_percent": {"450 nm": 55, "550 nm": 56, "633 nm": 60, "650 nm": 60}, "permittivity_at_633_nm": {"ε1": -5.8, "ε2": 19}, "interband_ε2": {"0.5 eV": 76, "0.75 eV": 54, "1 eV": 42, "1.25 eV": 29, "1.5 eV": 21, "2 eV": 18, "3 eV": 11, "5 eV": 6.6}, "plasmonic_quality_−ε1/ε2_at_633_nm": 0.31, "colour_CIELAB": {"L*": 80, "a*": 0, "b*": 1, "C*": 1}, "sunlight_absorbed_by_an_opaque_piece_percent": 36, "daylight_through_a_10_nm_film_percent": 24, "width_of_hyperbolic_range_eV": 0.0, "absorption_of_a_small_sphere_in_water_um2_per_um3": {"400 to 700 nm": 18, "700 to 1350 nm": 4.7}, "mean_interband_ε2_from_800_to_2500_nm": 43}, "ground_state": {"method": "r²SCAN", "program": "dft", "energy_above_hull_meV_per_atom": 109, "magnetic_order": "none"}, "notes_on_the_results": {"notes": ["The free electrons' plasma energy is 4.98 eV (5.2 along a, 4.2 along b and 5.4 along c). The plasmon is given for light polarised along c, where the crystal conducts best. That polarisation's ε₁ first rises through zero at 5.56 eV, but with an ε₂ of 5.1 that is too damped to count as a plasmon. That polarisation has no plasmon up to 24 eV.", "Up to 8 eV, the mean ε₂ of the transitions between bands has a local peak of 76 at 0.5 eV. For light polarised along c, the ε₂ of the transitions between bands is already over 1 at 0.3 eV, the lowest energy that is looked at, so no onset is given.", "The absorption of a small sphere of it in water has no strong, clear peak between 0.5 and 5 eV, but rises to 69 μm² per μm³ by 5 eV. The sphere's plasmon needs ε₁ near −3.5 and a small ε₂.", "From 5.56 eV to 7.44 eV, ε₁ is negative for one polarisation and positive for another, and that is the widest of several such stretches. But to count as hyperbolic it has to be larger in size than ε₂ in both, and no such range is 0.05 eV wide. Within that stretch it comes nearest at 6.68 eV, where ε is −0.82 + 4.7i along a, −0.61 + 4.8i along b and 0.42 + 5.1i along c."]}, "run_times": {"this_property": ["r²SCAN single point with independent-particle optics (9 atoms, 432 k-points, 139 bands, k·p interpolation between the k-points): 3.8 min on 4 vCPUs (Intel Xeon)."]}}